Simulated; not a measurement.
{"formula": "KZnCrCl6", "space_group": "P-31c", "property": "Bader charges", "method": {"name": "r²SCAN+U+rVV10 (U = 1 eV on Cr), with Bader's analysis of the density", "program": "our DFT code", "known_error": "In our tests on over 100 crystals, our DFT code's and VASP's mean charges of an element differed by 0.01 e in the median, and by about 0.3 e at most, in perchlorates, where our DFT code's match a calculation with all the electrons."}, "notes": ["A Bader charge is not an oxidation state: in a salt it's usually smaller, and in an alloy it also counts how the atoms share the space.", "Our own script averages the atoms' charges, and gives any maximum of the density on a bond between two like atoms of a non-metal or metalloid to those atoms.", "The remaining notes are on the crystal's structure and ground state.", "In our tests on five chlorides and bromides, the gap in r²SCAN with a U was up to 1.5 eV too narrow.", "r²SCAN+U+rVV10 can choose the wrong magnetic order, or give one to a crystal that really has none."], "caution": "The crystal's structure or ground state is in some doubt; see the notes after the results.", "values": {"mean_charges_e": {"K": 0.88, "Zn": 1.24, "Cr": 1.68, "Cl": -0.63}, "mean_basin_volumes_Å3": {"K": 21.7, "Zn": 10.2, "Cr": 9.1, "Cl": 30.1}}, "structure": {"cell": {"a": 6.223, "c": 13.672}, "sites": [["K", "2b", 0, 0, 0], ["Zn", "2c", "1/3", "2/3", 0.25], ["Cr", "2d", "2/3", "1/3", 0.25], ["Cl", "12i", 0.011, 0.3719, 0.6505]], "relaxed_in": "r²SCAN+U+rVV10 (U = 1 eV on Cr)", "starting_structure": "a calculated one from the Alexandria database"}, "ground_state": {"method": "r²SCAN+U+rVV10", "program": "our DFT code", "energy_above_hull_meV_per_atom": 20, "magnetic_order": "ferromagnetic", "kind_of_order_is_decided_in_this_method": false}, "notes_on_the_results": {"notes": ["The basins leave out 3% of the cell, where the density is under 0.001 electrons per bohr³.", "The remaining notes are on the crystal's structure and ground state.", "The magnetic order is undecided, since the lowest states are too close to rank with confidence.", "The gap depends on the order: in r²SCAN+U+rVV10 and on the same k-points, another state, with opposed spins and no net moment, has a gap that is 0.06 eV wider."]}, "run_times": {"this_property": ["Our DFT code, r²SCAN+U+rVV10 single point with Bader charges (18 atoms, 96 k-points, spin-polarised): 53 s on 16 vCPUs (Intel Xeon)."]}}